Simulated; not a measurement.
{"material": "amorphous SiO₂/largely crystalline HfO₂ with an oxide layer of 50% Ag and 50% V", "family": "dipole layers between amorphous silica and largely crystalline hafnia", "design": {"dopant": "Ag", "codopant": "V", "share": 50}, "added_cations_1e14_per_cm2": {"Ag": 3.63, "V": 3.63}, "method": "Learned potentials made this structure. NEP89 quenched the two films, and PET-MAD relaxed them, and then, with every mass set to 25 u, melted the middle of the stack at 5000 K, held it at 3200 K for 4.5 ps, cooled it to 1400 K in 9 ps and then to 100 K, and relaxed it. r²SCAN at 500 eV (PAW, Γ point, dipole correction) then relaxed it for up to 12 steps, towards 0.12 eV/Å. Atoms tagged 0 stayed where the potentials put them, and those tagged 2 moved as one body. The undoped stacks' and crystalline oxides' values were calculated beforehand in the DFT code, with the same PAW files. A threshold shift is the vacuum step of a blank, which is the same stack with a layer of HfO₂, less this stack's.", "check_against_measurements": "This method missed its check: for six elements, differences between mean shifts were 0.32 V off, where 0.25 was allowed and predicting no change gives 0.44. That supports a large change's direction, and not its size. The other quantities are unchecked. No measured shift was compared for Ag. No measured shift was compared for V.", "limits": "There is no silicon channel, gate metal or fixed charge, and the layer was put at the interface by hand. The potentials have no explicit long-range electrostatics. PET-MAD's energies favour large dipoles more than r²SCAN's do, so it probably exaggerates differences between layers. The slab's free faces can set its gap. The melt's height is fixed by an assumed volume for each oxide, which the added thickness mostly repeats.", "note": "This is one small glass. Its step scatters from glass to glass by 0.6 to 1.2 V, depending on the layer, so only the mean of many is a prediction. A state's shares are as the DFT code divides it among the atoms, and another division would give other shares.", "zero_of_the_shifts": "The blank only adds HfO₂ to HfO₂, which should shift nothing, yet its vacuum step lies 0.26 ± 0.05 V from that of the stack with no layer, for an unknown cause. So the zero of these shifts is unsure by about that much, and those from the blank were mostly more negative than the measured ones.", "threshold_shift_of_all_cells_V": {"mean": -0.588, "standard_error": 0.077, "cells": 123, "mean_from_the_stack_with_no_layer": -0.32}, "r2SCAN": {"vacuum_step_hafnia_less_silica_eV": -0.447, "slab_gap_eV": 0.978, "highest_filled_state_shares": {"O": 0.61, "Si": 0.0, "Hf": 0.04, "Ag": 0.35, "V": 0.0}, "lowest_empty_state_shares": {"O": 0.27, "Si": 0.02, "Hf": 0.0, "Ag": 0.01, "V": 0.7}, "threshold_shift_V": -1.138, "largest_force_left_eV_per_angstrom": 0.068, "dopants": {"Ag": {"effective_coordination_number": 5.1, "oxygen_bond_angstrom": 2.456, "share_of_its_oxygens_on_Si": 0.11, "share_of_its_oxygens_on_Hf": 0.72}, "V": {"effective_coordination_number": 3.76, "oxygen_bond_angstrom": 1.704, "share_of_its_oxygens_on_Si": 0.44, "share_of_its_oxygens_on_Hf": 0.44}}, "Si_O_Si_bridges": 40, "oxygens_on_one_Si": 16, "O_O_bonds": 0}, "structure_from_the_learned_potentials": {"cell_angstrom": [10.5, 10.5, 29.0], "elements": "O O Si O O O O Si O O O Si O O O Si O Si Si O O O O O O O Si O Si Si O O O Si O O Si O Si O Si O O O O Si O O Si O Si O O O O Si O O Si O O Si Si O O Si Si O Si Si O O O Hf O Hf O Hf Hf Hf Hf Hf O O O O O Hf O O O O O O O Hf O Hf O Hf O Hf O O Hf O Hf O Hf O O O Hf O O O O Hf O O O O O Hf O Hf Hf O O O Hf O Hf O O O O Hf O Hf O O O O O O Ag Ag O O O V V Ag O V O O V O O O O Ag", "tags": "01110110011110011111010011011001010100000110011000001100011110110000110111122212122222121112121122212221112212111122212212121121121111112222212111111111111111111111", "positions_angstrom": [[8.967, 6.445, 8.143], [4.419, 0.229, 11.504], [4.333, 2.907, 14.413], [4.644, 6.83, 9.744], [9.405, 0.626, 8.03], [10.44, 4.967, 12.368], [9.055, 4.976, 10.188], [9.169, 3.607, 6.275], [5.308, 5.463, 5.316], [3.336, 2.631, 15.706], [6.251, 9.548, 10.332], [6.768, 8.299, 11.241], [3.208, 8.331, 11.772], [7.286, 8.563, 7.907], [1.901, 3.538, 7.556], [1.28, 1.747, 11.091], [8.634, 0.315, 10.625], [2.073, 4.242, 8.976], [9.72, 0.003, 9.463], [2.796, 9.582, 9.668], [4.008, 9.13, 7.396], [3.662, 4.63, 9.055], [6.119, 5.39, 7.748], [0.86, 5.498, 8.817], [6.466, 1.704, 10.624], [8.057, 4.36, 15.282], [3.455, 10.267, 8.392], [8.8, 2.836, 11.491], [3.062, 9.858, 11.248], [6.698, 5.622, 6.197], [3.082, 10.198, 5.234], [0.879, 2.558, 12.385], [2.336, 0.606, 7.568], [7.904, 1.542, 11.359], [7.866, 4.524, 5.849], [1.978, 0.403, 11.779], [9.377, 0.523, 6.403], [7.292, 7.122, 5.841], [1.704, 3.716, 5.954], [3.676, 7.601, 5.101], [1.979, 0.696, 5.973], [5.383, 4.247, 14.404], [5.57, 7.422, 11.953], [3.804, 6.419, 7.28], [4.608, 0.813, 8.914], [5.875, 0.71, 15.798], [8.901, 2.934, 17.389], [8.884, 2.026, 5.95], [8.414, 7.812, 8.818], [9.402, 3.874, 7.86], [4.685, 5.792, 8.472], [0.396, 0.261, 5.825], [5.443, 6.111, 16.515], [3.231, 5.738, 11.859], [2.661, 4.949, 5.391], [9.754, 5.168, 8.765], [0.123, 4.007, 5.592], [1.847, 3.143, 10.195], [8.05, 4.22, 16.885], [6.55, 3.795, 17.468], [7.697, 7.445, 10.247], [7.172, 8.71, 6.273], [9.103, 4.442, 11.702], [0.457, 0.926, 9.947], [8.358, 9.813, 5.904], [4.127, 9.036, 5.78], [3.829, 6.07, 5.698], [2.122, 2.226, 5.397], [4.069, 6.979, 11.302], [5.456, 0.476, 10.294], [5.762, 9.239, 5.607], [9.638, 8.876, 9.212], [8.648, 5.547, 17.611], [1.722, 3.83, 16.366], [1.622, 8.014, 17.461], [3.858, 9.39, 22.365], [0.356, 5.509, 23.845], [2.105, 1.554, 23.468], [4.876, 10.191, 18.722], [7.353, 4.146, 22.375], [5.873, 7.533, 20.021], [2.106, 6.806, 23.473], [9.096, 5.556, 21.893], [7.358, 7.954, 23.899], [9.094, 0.306, 21.881], [0.356, 7.952, 23.895], [5.679, 8.454, 18.255], [0.355, 4.143, 22.37], [5.683, 1.42, 19.218], [0.287, 7.633, 15.349], [0.834, 5.208, 17.54], [5.608, 8.276, 22.084], [7.798, 6.986, 19.914], [2.104, 5.555, 21.889], [10.288, 7.104, 19.277], [10.292, 6.956, 17.209], [7.353, 2.701, 23.897], [7.355, 9.392, 22.365], [9.102, 3.03, 22.081], [8.956, 8.893, 19.463], [9.105, 8.276, 22.081], [0.354, 9.391, 22.366], [7.35, 0.259, 23.839], [2.855, 10.264, 18.482], [9.496, 0.983, 16.676], [2.005, 2.52, 18.137], [9.101, 1.555, 23.467], [5.604, 3.029, 22.083], [7.418, 2.175, 18.818], [5.607, 5.558, 21.891], [5.432, 1.71, 14.614], [8.778, 0.669, 18.763], [2.198, 4.875, 19.42], [5.407, 5.793, 19.106], [3.857, 0.256, 23.838], [2.107, 3.026, 22.078], [0.356, 2.699, 23.89], [2.219, 0.914, 16.849], [5.603, 0.306, 21.879], [3.856, 7.951, 23.895], [7.788, 3.828, 19.981], [2.106, 8.276, 22.081], [8.908, 8.487, 17.534], [5.607, 6.805, 23.477], [7.124, 9.324, 20.249], [1.882, 4.316, 12.716], [5.603, 1.552, 23.468], [0.326, 4.368, 20.201], [3.676, 3.983, 20.282], [0.347, 0.259, 23.838], [9.092, 5.405, 19.786], [2.195, 9.97, 15.334], [2.052, 8.548, 19.435], [1.695, 4.671, 14.616], [3.019, 7.382, 15.079], [0.575, 2.116, 15.98], [7.352, 5.509, 23.855], [9.104, 6.806, 23.477], [3.852, 2.698, 23.897], [3.856, 4.143, 22.372], [2.102, 0.304, 21.885], [3.495, 3.074, 13.087], [3.855, 5.508, 23.847], [4.022, 8.983, 20.238], [6.381, 9.875, 14.862], [3.394, 4.677, 17.552], [0.505, 1.441, 19.709], [4.925, 7.899, 14.287], [0.482, 0.008, 17.394], [2.717, 6.738, 19.544], [9.046, 10.316, 14.874], [1.847, 8.33, 15.68], [6.924, 5.038, 14.09], [3.332, 1.753, 20.238], [6.871, 6.631, 14.401], [5.1, 5.029, 17.651], [0.352, 9.424, 20.2], [4.619, 0.289, 16.734], [7.781, 10.056, 13.8], [7.73, 4.867, 12.554], [7.669, 8.813, 12.567], [7.172, 1.094, 16.687], [7.613, 1.008, 12.909], [7.029, 7.818, 16.478]]}, "structure_after_r2SCAN": {"cell_angstrom": [10.5, 10.5, 29.0], "elements": "O O Si O O O O Si O O O Si O O O Si O Si Si O O O O O O O Si O Si Si O O O Si O O Si O Si O Si O O O O Si O O Si O Si O O O O Si O O Si O O Si Si O O Si Si O Si Si O O O Hf O Hf O Hf Hf Hf Hf Hf O O O O O Hf O O O O O O O Hf O Hf O Hf O Hf O O Hf O Hf O Hf O O O Hf O O O O Hf O O O O O Hf O Hf Hf O O O Hf O Hf O O O O Hf O Hf O O O O O O Ag Ag O O O V V Ag O V O O V O O O O Ag", "tags": "01110110011110011111010011011001010100000110011000001100011110110000110111122212122222121112121122212221112212111122212212121121121111112222212111111111111111111111", "positions_angstrom": [[8.967, 6.445, 8.143], [4.408, 0.264, 11.504], [4.301, 2.96, 14.318], [4.646, 6.847, 9.724], [9.405, 0.626, 8.03], [10.408, 4.982, 12.334], [9.032, 4.973, 10.165], [9.169, 3.607, 6.275], [5.308, 5.463, 5.316], [3.31, 2.704, 15.61], [6.224, 9.547, 10.347], [6.762, 8.297, 11.24], [3.23, 8.354, 11.765], [7.286, 8.563, 7.907], [1.901, 3.538, 7.556], [1.27, 1.756, 11.092], [8.616, 0.311, 10.604], [2.072, 4.248, 8.973], [9.718, -0.002, 9.46], [2.793, 9.599, 9.673], [4.008, 9.13, 7.396], [3.662, 4.631, 9.051], [6.119, 5.39, 7.748], [0.86, 5.498, 8.817], [6.461, 1.716, 10.603], [8.026, 4.347, 15.158], [3.455, 10.267, 8.392], [8.801, 2.832, 11.458], [3.062, 9.879, 11.254], [6.698, 5.622, 6.197], [3.082, 10.198, 5.234], [0.839, 2.57, 12.372], [2.336, 0.606, 7.568], [7.897, 1.545, 11.334], [7.866, 4.524, 5.849], [1.972, 0.417, 11.783], [9.377, 0.523, 6.403], [7.292, 7.122, 5.841], [1.704, 3.716, 5.954], [3.676, 7.601, 5.101], [1.979, 0.696, 5.973], [5.343, 4.306, 14.319], [5.572, 7.407, 11.944], [3.804, 6.419, 7.28], [4.608, 0.813, 8.914], [5.834, 0.773, 15.702], [8.864, 2.994, 17.3], [8.884, 2.026, 5.95], [8.414, 7.812, 8.818], [9.402, 3.874, 7.86], [4.685, 5.792, 8.472], [0.396, 0.261, 5.825], [5.352, 6.183, 16.389], [3.202, 5.767, 11.797], [2.661, 4.949, 5.391], [9.754, 5.168, 8.765], [0.123, 4.007, 5.592], [1.842, 3.145, 10.188], [8.006, 4.26, 16.77], [6.496, 3.854, 17.327], [7.693, 7.45, 10.241], [7.172, 8.71, 6.273], [9.082, 4.436, 11.672], [0.445, 0.924, 9.959], [8.358, 9.813, 5.904], [4.127, 9.036, 5.78], [3.829, 6.07, 5.698], [2.122, 2.226, 5.397], [4.07, 7.0, 11.28], [5.449, 0.488, 10.296], [5.762, 9.239, 5.607], [9.639, 8.873, 9.205], [8.582, 5.604, 17.473], [1.672, 3.89, 16.267], [1.533, 8.107, 17.355], [3.793, 9.43, 22.24], [0.291, 5.549, 23.72], [2.04, 1.594, 23.344], [4.842, 10.233, 18.63], [7.288, 4.186, 22.25], [5.798, 7.571, 19.908], [2.041, 6.846, 23.348], [9.031, 5.596, 21.769], [7.293, 7.994, 23.775], [9.029, 0.346, 21.757], [0.291, 7.992, 23.771], [5.598, 8.481, 18.136], [0.29, 4.183, 22.246], [5.636, 1.476, 19.087], [0.218, 7.682, 15.237], [0.782, 5.274, 17.422], [5.544, 8.316, 21.96], [7.725, 7.03, 19.812], [2.04, 5.595, 21.765], [10.209, 7.133, 19.164], [10.228, 7.013, 17.1], [7.288, 2.741, 23.773], [7.29, 9.432, 22.24], [9.037, 3.07, 21.957], [8.892, 8.921, 19.374], [9.04, 8.316, 21.956], [0.29, 9.431, 22.242], [7.285, 0.299, 23.715], [2.821, 10.32, 18.38], [9.47, 1.047, 16.587], [1.957, 2.588, 18.017], [9.036, 1.595, 23.343], [5.539, 3.069, 21.959], [7.362, 2.229, 18.709], [5.542, 5.598, 21.767], [5.406, 1.77, 14.512], [8.721, 0.729, 18.655], [2.13, 4.937, 19.317], [5.376, 5.826, 18.973], [3.792, 0.296, 23.713], [2.042, 3.066, 21.954], [0.291, 2.739, 23.766], [2.193, 0.98, 16.754], [5.538, 0.346, 21.755], [3.791, 7.991, 23.771], [7.715, 3.882, 19.871], [2.041, 8.316, 21.956], [8.865, 8.55, 17.439], [5.542, 6.845, 23.353], [7.038, 9.373, 20.111], [1.858, 4.345, 12.646], [5.539, 1.592, 23.343], [0.254, 4.401, 20.079], [3.605, 4.034, 20.155], [0.283, 0.298, 23.713], [9.022, 5.45, 19.679], [2.118, 10.042, 15.242], [2.004, 8.618, 19.329], [1.699, 4.744, 14.52], [2.955, 7.455, 15.014], [0.527, 2.185, 15.865], [7.288, 5.549, 23.731], [9.04, 6.846, 23.352], [3.788, 2.738, 23.773], [3.791, 4.183, 22.247], [2.038, 0.344, 21.76], [3.476, 3.104, 12.978], [3.791, 5.548, 23.722], [3.979, 9.029, 20.126], [6.331, 9.928, 14.77], [3.337, 4.743, 17.447], [0.362, 1.542, 19.628], [4.926, 7.808, 14.324], [0.451, 0.105, 17.328], [2.658, 6.805, 19.401], [9.025, 10.305, 14.823], [1.761, 8.404, 15.578], [6.9, 5.065, 14.0], [3.222, 1.798, 20.097], [6.912, 6.654, 14.342], [5.04, 5.083, 17.521], [0.287, 9.457, 20.081], [4.583, 0.36, 16.638], [7.756, 10.069, 13.765], [7.688, 4.878, 12.464], [7.679, 8.815, 12.546], [7.14, 1.165, 16.568], [7.604, 1.023, 12.88], [6.979, 7.858, 16.421]]}, "run_times": ["melt and quench of 2 cells with the learned potential PET-MAD, 64 runs (164 atoms): 2,254 to 5,257 s each on 4 vCPUs (AMD EPYC, Intel Xeon).", "r²SCAN relaxation, 126 runs (164 atoms): 85 to 1,202 s each on 16 vCPUs (AMD EPYC, Intel Xeon).", "HSE06 single point, 4 runs (164 atoms): 884 to 1,703 s each on 16 vCPUs (Intel Xeon)."]}